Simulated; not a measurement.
{"formula": "TbOs2", "space_group": "P6_3/mmc", "property": "Bader charges", "method": {"name": "r²SCAN, with Bader's analysis of the density", "program": "our DFT code", "known_error": "In our tests on ten compounds of lanthanides with 4f in the core, our DFT code's charge on the lanthanide was 0.03 to 0.08 e higher than VASP's, and no other element's differed by more."}, "notes": ["A Bader charge is not an oxidation state: in a salt it's usually smaller, and in an alloy it also counts how the atoms share the space.", "Our own script averages the atoms' charges, and gives any maximum of the density on a bond between two like atoms of a non-metal or metalloid to those atoms.", "Electrons between the atoms, as in an electride, count as an atom's unless the density has a maximum there.", "The values leave out spin–orbit coupling.", "The remaining notes are on the crystal's structure and ground state.", "Tb is calculated as trivalent, with its 4f electrons held in the core, so their moment and levels are left out. Its PAW file is pslibrary's, regenerated with an added f projector that was set by agreement with VASP.", "The ground state's values with spin–orbit coupling are our DFT code's without it, plus the changes that VASP finds in r²SCAN, since our DFT code can't add it with our PAW files that hold 4f electrons in the core."], "structure": {"cell": {"a": 5.268, "c": 8.936}, "sites": [["Tb", "4f", "1/3", "2/3", 0.0654], ["Os", "2a", 0, 0, 0], ["Os", "6h", 0.8292, 0.6584, 0.25]], "relaxed_in": "r²SCAN", "starting_structure": "a calculated one from the Materials Project"}, "values": {"mean_charges_e": {"Tb": 1.54, "Os": -0.77}, "mean_basin_volumes_Å3": {"Tb": 15.0, "Os": 19.3}}, "ground_state": {"method": "r²SCAN", "program": "our DFT code", "energy_above_hull_meV_per_atom": 0, "magnetic_order_without_4f_moments": "none"}, "notes_on_the_results": {"notes": ["The remaining notes are on the crystal's structure and ground state.", "An estimate puts this formula's other structure higher. It rests on a stored DFT result in VASP's r²SCAN+rVV10, shifted by a fit to the scale of our DFT code's r²SCAN. Only the shift depends on a structure that a learned potential relaxed."]}, "run_times": {"this_property": ["Our DFT code, r²SCAN single point with Bader charges (12 atoms, 600 k-points): 40 s on 4 vCPUs (AMD EPYC)."]}}